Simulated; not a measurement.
{"formula": "Fe3Rh4Ir2", "space_group": "C2/m", "property": "Mössbauer parameters", "of": {"nucleus": "193Ir"}, "method": {"name": "r²SCAN", "program": "dft", "known_error": "These runs use the DFT code's usual PAW data, as the ground state did."}, "notes": ["The hyperfine field rests on the calculated magnetic order, leaves out its orbital and dipolar parts, which can be as large, and isn't given as a value. It has hardly been tested at this nucleus, and may be several times off.", "Spin–orbit coupling is left out, which can move the gradients at and beside Ir. In our tests it moved some heavy elements' by next to nothing, and Bi's in Bi₂Se₃ by over half.", "The gradients are those of the magnetic state, whose order, uneven filling of the orbitals or slight distortion can give a site a gradient or an asymmetry that the structure's symmetry forbids.", "The remaining notes are on the crystal's structure and ground state.", "r²SCAN puts the magnetic metals Cr, Fe and Co too low in energy beside many of their compounds, so one that has been made can seem unstable, most of all where that element is among its competing phases.", "r²SCAN can give a metal moments that are too large, or that the real one lacks, and can choose the wrong order."], "structure": {"cell": {"a": 13.671, "b": 2.705, "c": 7.831, "beta": 123.39}, "sites": [["Fe", "2a", 0, 0, 0], ["Fe", "4i", 0.1131, 0, 0.6694], ["Rh", "4i", 0.2235, 0, 0.3338], ["Rh", "4i", 0.446, 0, 0.6602], ["Ir", "4i", 0.3358, 0, 0.0039]], "relaxed_in": "r²SCAN", "starting_structure": "a calculated one from the Alexandria database"}, "values": {"sites": {"Ir": {"isomer_shift_mm_per_s": 0.63, "quadrupole_splitting_mm_per_s": 0.38, "Vzz_1e21_V_per_m2": 2.4, "asymmetry": 0.38, "Vzz_axis": "at 41° to its shortest bond (to Fe)", "contact_hyperfine_field_T": null}}}, "ground_state": {"method": "r²SCAN", "program": "dft", "energy_above_hull_meV_per_atom": 84, "magnetic_order": "antiferromagnetic"}, "notes_on_the_results": {"notes": ["The parameters are for atoms at rest. Velocities are for the γ ray of 73 keV. The splitting has the sign of eQVzz, for the ground level's tabulated quadrupole moment Q of +751 mb (Stone, IAEA, INDC(NDS)-0833, 2021).", "At Ir the calculation gives a contact hyperfine field of size 66.7 T.", "By Löwdin's projections in the DFT code, Ir's d orbitals hold 7.98 electrons, and dxy + dx²−y² − (dxz + dyz)/2 − dz² is −0.05, with z along the axis of Vzz. These counts move charge from anions to cations, so they compare only between sites with like neighbours, and to about 0.03 electron. A positive imbalance makes Vzz more positive, but uneven p orbitals, which aren't counted, often outweigh it.", "The isomer shift is against Ir metal, from the density at the nucleus by a straight line that is fitted to the measured shifts of 7 sites. So few sites make the known error itself unsure, and five of them are complex ions, which we calculated in salts of our own choice."]}, "run_times": {"this_property": ["r²SCAN single point with electric field gradients (18 atoms, 768 k-points, spin-polarised): 2.2 min on 16 vCPUs (Intel Xeon).", "r²SCAN single point with electric field gradients on a coarser k-mesh as a check (18 atoms, 400 k-points, spin-polarised): 66 s on 16 vCPUs (Intel Xeon).", "r²SCAN single point (18 atoms, 432 k-points, spin-polarised): 61 s on 16 vCPUs (AMD EPYC).", "Together these used 69 vCPU-minutes."]}}